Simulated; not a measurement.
{"series": "Loss of Me from MMe2(NMe2) as a radical, in the gas", "what_changes": "the central atom, M", "about": "These values are gathered from the members' own records, and the series may have further members that aren't given here. A pair of members is compared in the methods that have both. The methods disagree on it if two put it in opposite orders, each by more than any stated margin, and it's otherwise too close to tell if one is within that margin. Signs are counted likewise. A percentage is null where the mean size is within the margin. Agreement between methods doesn't show that they're right.", "quantities": [{"quantity": "the reaction's enthalpy at 298 K, in kJ/mol", "methods_and_checks": ["Single points, in Gaussian bases, on PBE0-D3(BJ) structures, with shared vibrational and spin–orbit terms. CCSD(T) is in a triple-zeta basis, with MP2's correction to quadruple zeta. A member may never have been made. The check that follows covers only the members that are marked as within it. On 36 measured main-group bond enthalpies (nearly all to H, halogens or alkyls, and none of them to Ga or In), ωB97M-V is off by a mean of 10 kJ/mol (3.1%), and passes the marks that were set beforehand."], "members": [{"member": "BMe2(NMe2)", "ωB97M-V": 433.2, "PBE0-D3(BJ)": 413.0, "r²SCAN-D4": 390.5, "ωB97M(2)": 430.2, "CCSD(T)": 421.8}, {"member": "AlMe2(NMe2)", "ωB97M-V": 362.5, "PBE0-D3(BJ)": 335.3, "r²SCAN-D4": 322.0, "ωB97M(2)": 354.4, "CCSD(T)": 347.3}, {"member": "GaMe2(NMe2)", "ωB97M-V": 323.8, "PBE0-D3(BJ)": 312.2, "r²SCAN-D4": 296.4, "ωB97M(2)": 326.0, "CCSD(T)": 324.0}, {"member": "InMe2(NMe2)", "ωB97M-V": 273.9, "PBE0-D3(BJ)": 259.6, "r²SCAN-D4": 240.7, "ωB97M(2)": 272.8, "CCSD(T)": 268.3}], "agreement": {"margin": 4.0, "all methods": {"on_each_member's_sign": {"agree": 4, "disagree": 0}, "on_each_pair's_order": {"agree": 6, "disagree": 0}}, "PBE0-D3(BJ) against ωB97M-V": {"on_each_member's_sign": {"agree": 4, "disagree": 0}, "on_each_pair's_order": {"agree": 6, "disagree": 0}, "mean_difference": -18.3, "mean_absolute_difference_as_percent_of_the_mean_size": 5.3, "mean_absolute_difference_in_changes_between_members_as_percent_of_their_mean_size": 10.2}, "r²SCAN-D4 against ωB97M-V": {"on_each_member's_sign": {"agree": 4, "disagree": 0}, "on_each_pair's_order": {"agree": 6, "disagree": 0}, "mean_difference": -36.0, "mean_absolute_difference_as_percent_of_the_mean_size": 10.3, "mean_absolute_difference_in_changes_between_members_as_percent_of_their_mean_size": 10.3}, "ωB97M(2) against ωB97M-V": {"on_each_member's_sign": {"agree": 4, "disagree": 0}, "on_each_pair's_order": {"agree": 6, "disagree": 0}, "mean_difference": -2.5, "mean_absolute_difference_as_percent_of_the_mean_size": 1.0, "mean_absolute_difference_in_changes_between_members_as_percent_of_their_mean_size": 6.3}, "CCSD(T) against ωB97M-V": {"on_each_member's_sign": {"agree": 4, "disagree": 0}, "on_each_pair's_order": {"agree": 6, "disagree": 0}, "mean_difference": -8.0, "mean_absolute_difference_as_percent_of_the_mean_size": 2.3, "mean_absolute_difference_in_changes_between_members_as_percent_of_their_mean_size": 10.1}}}, {"quantity": "the length of the bond that breaks, in Å", "methods_and_checks": ["Relaxed in PBE0-D3(BJ), in the DFT code. On 33 measured gas-phase bond lengths, PBE0-D3(BJ) is off by a mean of 0.009 Å (0.5%), and passes the marks that were set beforehand."], "members": [{"member": "BMe2(NMe2)", "PBE0-D3(BJ)": 1.587}, {"member": "AlMe2(NMe2)", "PBE0-D3(BJ)": 1.956}, {"member": "GaMe2(NMe2)", "PBE0-D3(BJ)": 1.957}, {"member": "InMe2(NMe2)", "PBE0-D3(BJ)": 2.149}]}]}